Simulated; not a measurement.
{"series": "on several surfaces: Sn(NMe₂)₄ dissociates at its bond to NMe₂", "what_changes": "the surface", "about": "These values are gathered from the members' own records, and the series may have further members that aren't given here. A pair of members is compared in the methods that have both. The methods disagree on it if two put it in opposite orders, each by more than any stated margin, and it's otherwise too close to tell if one is within that margin. Signs are counted likewise. A percentage is null where the mean size is within the margin. Agreement between methods doesn't show that they're right.", "quantities": [{"quantity": "the barrier from the lowest earlier minimum on the surface to the saddle, in eV", "methods_and_checks": ["Plane-wave PAW DFT on slabs in VASP 6.6.1, with no zero-point terms. A learned potential proposed the structures, r²SCAN+rVV10 converged them, and any other method is a single point on those. This sort of step missed our check against measurements. Against 2 measured activation energies of water's and methanol's sticking on Si(001), with zero-point terms added, r²SCAN+rVV10 was off by 0.45 eV on average (123% of their mean size), and too low in each. On the same structures the error was 0.27 eV (74%) in HSE06-D3(BJ), 0.33 eV (92%) in rev-vdW-DF2, 0.15 eV (40%) in RPBE. An apparent activation energy of sticking is only a rough measure of the saddle's energy from the gas. No precursor was checked. These checks, and any counts of repeated searches, are from calculations in our DFT code, another code. On our DFT code's structures for 81 cases, VASP's barriers and energies differed from that code's by a mean 0.016 eV in r²SCAN+rVV10 (1.4% of their mean size), by 0.009 eV or less in HSE06-D3(BJ) and RPBE (under 1%), and by 0.031 eV in rev-vdW-DF2 (3%). In the 38 quickest of 64 cases that were repeated whole, r²SCAN+rVV10's values differed by a median 0.013 eV (1%). But three of those searches ended with another path or site, and had values up to fourfold, or 1.5 eV, apart. RPBE has no dispersion term, so can put a state that dispersion binds, as it does a large adsorbed molecule, far too high. The methods' agreement is therefore also counted without it."], "members": [{"member": "bare Si(100), with buckled dimers (p(2×2))", "note": "A path with no barrier was found."}, {"member": "bare amorphous InGaZnO₄", "note": "No path was found."}, {"member": "bare anatase TiO₂(101)", "note": "Its own record lists a doubt.", "r²SCAN+rVV10": 0.14, "HSE06-D3(BJ)": 0.06, "rev-vdW-DF2": 0.07, "RPBE": 0.09}, {"member": "bare monoclinic ZrO₂(-111)", "r²SCAN+rVV10": 0.37, "HSE06-D3(BJ)": 0.33, "rev-vdW-DF2": 0.32, "RPBE": 0.51}, {"member": "bare β-Si₃N₄(0001)", "note": "Only a later part of the step has a saddle."}], "agreement": {"margin": 0.03, "all methods but RPBE": {"on_each_member's_sign": {"agree": 2, "disagree": 0}, "on_each_pair's_order": {"agree": 1, "disagree": 0}}, "all methods": {"on_each_member's_sign": {"agree": 2, "disagree": 0}, "on_each_pair's_order": {"agree": 1, "disagree": 0}}, "HSE06-D3(BJ) against r²SCAN+rVV10": {"on_each_member's_sign": {"agree": 2, "disagree": 0}, "on_each_pair's_order": {"agree": 1, "disagree": 0}, "mean_difference": -0.06, "mean_absolute_difference_as_percent_of_the_mean_size": 23.5, "mean_absolute_difference_in_changes_between_members_as_percent_of_their_mean_size": 17.4}, "rev-vdW-DF2 against r²SCAN+rVV10": {"on_each_member's_sign": {"agree": 2, "disagree": 0}, "on_each_pair's_order": {"agree": 1, "disagree": 0}, "mean_difference": -0.06, "mean_absolute_difference_as_percent_of_the_mean_size": 23.5, "mean_absolute_difference_in_changes_between_members_as_percent_of_their_mean_size": 8.7}, "RPBE against r²SCAN+rVV10": {"on_each_member's_sign": {"agree": 2, "disagree": 0}, "on_each_pair's_order": {"agree": 1, "disagree": 0}, "mean_difference": 0.045, "mean_absolute_difference_as_percent_of_the_mean_size": 37.3, "mean_absolute_difference_in_changes_between_members_as_percent_of_their_mean_size": 82.6}}}, {"quantity": "the largest rise on the whole way from the reactants to the products, any desorption included, in eV", "methods_and_checks": ["Plane-wave PAW DFT on slabs in VASP 6.6.1, with no zero-point terms. A learned potential proposed the structures, r²SCAN+rVV10 converged them, and any other method is a single point on those. This sort of step missed our check against measurements. Against 2 measured activation energies of water's and methanol's sticking on Si(001), with zero-point terms added, r²SCAN+rVV10 was off by 0.45 eV on average (123% of their mean size), and too low in each. On the same structures the error was 0.27 eV (74%) in HSE06-D3(BJ), 0.33 eV (92%) in rev-vdW-DF2, 0.15 eV (40%) in RPBE. An apparent activation energy of sticking is only a rough measure of the saddle's energy from the gas. No precursor was checked. These checks, and any counts of repeated searches, are from calculations in our DFT code, another code. On our DFT code's structures for 81 cases, VASP's barriers and energies differed from that code's by a mean 0.016 eV in r²SCAN+rVV10 (1.4% of their mean size), by 0.009 eV or less in HSE06-D3(BJ) and RPBE (under 1%), and by 0.031 eV in rev-vdW-DF2 (3%). In the 38 quickest of 64 cases that were repeated whole, r²SCAN+rVV10's values differed by a median 0.013 eV (1%). But three of those searches ended with another path or site, and had values up to fourfold, or 1.5 eV, apart. RPBE has no dispersion term, so can put a state that dispersion binds, as it does a large adsorbed molecule, far too high. The methods' agreement is therefore also counted without it."], "members": [{"member": "bare Si(100), with buckled dimers (p(2×2))", "note": "A path with no barrier was found. The rise from the adsorbed complex is unknown."}, {"member": "bare amorphous InGaZnO₄", "note": "No path was found."}, {"member": "bare anatase TiO₂(101)", "note": "Its own record lists a doubt.", "r²SCAN+rVV10": 0.14, "HSE06-D3(BJ)": 0.06, "rev-vdW-DF2": 0.07, "RPBE": 1.32}, {"member": "bare monoclinic ZrO₂(-111)", "r²SCAN+rVV10": 0.37, "HSE06-D3(BJ)": 0.33, "rev-vdW-DF2": 0.33, "RPBE": 0.85}, {"member": "bare β-Si₃N₄(0001)", "note": "Only a later part of the step has a saddle."}], "agreement": {"margin": 0.03, "all methods but RPBE": {"on_each_member's_sign": {"agree": 2, "disagree": 0}, "on_each_pair's_order": {"agree": 1, "disagree": 0}}, "all methods": {"on_each_member's_sign": {"agree": 2, "disagree": 0}, "on_each_pair's_order": {"agree": 0, "disagree": 1}}, "HSE06-D3(BJ) against r²SCAN+rVV10": {"on_each_member's_sign": {"agree": 2, "disagree": 0}, "on_each_pair's_order": {"agree": 1, "disagree": 0}, "mean_difference": -0.06, "mean_absolute_difference_as_percent_of_the_mean_size": 23.5, "mean_absolute_difference_in_changes_between_members_as_percent_of_their_mean_size": 17.4}, "rev-vdW-DF2 against r²SCAN+rVV10": {"on_each_member's_sign": {"agree": 2, "disagree": 0}, "on_each_pair's_order": {"agree": 1, "disagree": 0}, "mean_difference": -0.055, "mean_absolute_difference_as_percent_of_the_mean_size": 21.6, "mean_absolute_difference_in_changes_between_members_as_percent_of_their_mean_size": 13.0}, "RPBE against r²SCAN+rVV10": {"on_each_member's_sign": {"agree": 2, "disagree": 0}, "on_each_pair's_order": {"agree": 0, "disagree": 1}, "mean_difference": 0.83, "mean_absolute_difference_as_percent_of_the_mean_size": 325.5, "mean_absolute_difference_in_changes_between_members_as_percent_of_their_mean_size": 304.3}}}, {"quantity": "the saddle's energy from the gas, in eV", "methods_and_checks": ["Plane-wave PAW DFT on slabs in VASP 6.6.1, with no zero-point terms. A learned potential proposed the structures, r²SCAN+rVV10 converged them, and any other method is a single point on those. This sort of step missed our check against measurements. Against 2 measured activation energies of water's and methanol's sticking on Si(001), with zero-point terms added, r²SCAN+rVV10 was off by 0.45 eV on average (123% of their mean size), and too low in each. On the same structures the error was 0.27 eV (74%) in HSE06-D3(BJ), 0.33 eV (92%) in rev-vdW-DF2, 0.15 eV (40%) in RPBE. An apparent activation energy of sticking is only a rough measure of the saddle's energy from the gas. No precursor was checked. These checks, and any counts of repeated searches, are from calculations in our DFT code, another code. On our DFT code's structures for 81 cases, VASP's barriers and energies differed from that code's by a mean 0.016 eV in r²SCAN+rVV10 (1.4% of their mean size), by 0.009 eV or less in HSE06-D3(BJ) and RPBE (under 1%), and by 0.031 eV in rev-vdW-DF2 (3%). In the 38 quickest of 64 cases that were repeated whole, r²SCAN+rVV10's values differed by a median 0.013 eV (1%). But three of those searches ended with another path or site, and had values up to fourfold, or 1.5 eV, apart. RPBE has no dispersion term, so can put a state that dispersion binds, as it does a large adsorbed molecule, far too high. The methods' agreement is therefore also counted without it."], "members": [{"member": "bare Si(100), with buckled dimers (p(2×2))", "note": "A path with no barrier was found."}, {"member": "bare amorphous InGaZnO₄", "note": "No path was found."}, {"member": "bare anatase TiO₂(101)", "note": "Its own record lists a doubt.", "r²SCAN+rVV10": -2.44, "HSE06-D3(BJ)": -2.5, "rev-vdW-DF2": -1.99, "RPBE": 0.87}, {"member": "bare monoclinic ZrO₂(-111)", "r²SCAN+rVV10": -2.93, "HSE06-D3(BJ)": -3.09, "rev-vdW-DF2": -2.46, "RPBE": 0.83}, {"member": "bare β-Si₃N₄(0001)", "note": "Only a later part of the step has a saddle."}], "agreement": {"margin": 0.03, "all methods but RPBE": {"on_each_member's_sign": {"agree": 2, "disagree": 0}, "on_each_pair's_order": {"agree": 1, "disagree": 0}}, "all methods": {"on_each_member's_sign": {"agree": 0, "disagree": 2}, "on_each_pair's_order": {"agree": 1, "disagree": 0}}, "HSE06-D3(BJ) against r²SCAN+rVV10": {"on_each_member's_sign": {"agree": 2, "disagree": 0}, "on_each_pair's_order": {"agree": 1, "disagree": 0}, "mean_difference": -0.11, "mean_absolute_difference_as_percent_of_the_mean_size": 4.1, "mean_absolute_difference_in_changes_between_members_as_percent_of_their_mean_size": 20.4}, "rev-vdW-DF2 against r²SCAN+rVV10": {"on_each_member's_sign": {"agree": 2, "disagree": 0}, "on_each_pair's_order": {"agree": 1, "disagree": 0}, "mean_difference": 0.46, "mean_absolute_difference_as_percent_of_the_mean_size": 17.1, "mean_absolute_difference_in_changes_between_members_as_percent_of_their_mean_size": 4.1}, "RPBE against r²SCAN+rVV10": {"on_each_member's_sign": {"agree": 0, "disagree": 2}, "on_each_pair's_order": {"agree": 1, "disagree": 0}, "mean_difference": 3.54, "mean_absolute_difference_as_percent_of_the_mean_size": 131.7, "mean_absolute_difference_in_changes_between_members_as_percent_of_their_mean_size": 91.8}}}, {"quantity": "the adsorption energy, in eV", "methods_and_checks": ["Plane-wave PAW DFT on slabs in VASP 6.6.1, with no zero-point terms. A learned potential proposed the structures, r²SCAN+rVV10 converged them, and any other method is a single point on those. This sort of step missed our check against measurements. Against 2 measured activation energies of water's and methanol's sticking on Si(001), with zero-point terms added, r²SCAN+rVV10 was off by 0.45 eV on average (123% of their mean size), and too low in each. On the same structures the error was 0.27 eV (74%) in HSE06-D3(BJ), 0.33 eV (92%) in rev-vdW-DF2, 0.15 eV (40%) in RPBE. An apparent activation energy of sticking is only a rough measure of the saddle's energy from the gas. No precursor was checked. These checks, and any counts of repeated searches, are from calculations in our DFT code, another code. On our DFT code's structures for 81 cases, VASP's barriers and energies differed from that code's by a mean 0.016 eV in r²SCAN+rVV10 (1.4% of their mean size), by 0.009 eV or less in HSE06-D3(BJ) and RPBE (under 1%), and by 0.031 eV in rev-vdW-DF2 (3%). In the 38 quickest of 64 cases that were repeated whole, r²SCAN+rVV10's values differed by a median 0.013 eV (1%). But three of those searches ended with another path or site, and had values up to fourfold, or 1.5 eV, apart. RPBE has no dispersion term, so can put a state that dispersion binds, as it does a large adsorbed molecule, far too high. The methods' agreement is therefore also counted without it."], "members": [{"member": "bare Si(100), with buckled dimers (p(2×2))", "note": "Its own record lists a doubt. A deeper minimum, in which a bond had already parted, isn't counted.", "r²SCAN+rVV10": -2.09, "HSE06-D3(BJ)": -2.15, "rev-vdW-DF2": -1.99, "RPBE": 0.12}, {"member": "bare amorphous InGaZnO₄", "note": "It lies at whichever site of one amorphous patch its own search chose, so a difference from another member can be that of their sites.", "r²SCAN+rVV10": -4.1, "HSE06-D3(BJ)": -3.73, "rev-vdW-DF2": -3.39, "RPBE": -0.26}, {"member": "bare anatase TiO₂(101)", "note": "Its own record lists a doubt.", "r²SCAN+rVV10": -2.58, "HSE06-D3(BJ)": -2.53, "rev-vdW-DF2": -2.06, "RPBE": 1.32}, {"member": "bare monoclinic ZrO₂(-111)", "r²SCAN+rVV10": -3.3, "HSE06-D3(BJ)": -3.42, "rev-vdW-DF2": -2.79, "RPBE": 0.32}, {"member": "bare β-Si₃N₄(0001)", "note": "Its own record lists a doubt. Its path starts with one bond already parted, for which no saddle was located.", "r²SCAN+rVV10": -6.53, "HSE06-D3(BJ)": -6.77, "rev-vdW-DF2": -6.1, "RPBE": -3.1}], "agreement": {"margin": 0.03, "all methods but RPBE": {"on_each_member's_sign": {"agree": 5, "disagree": 0}, "on_each_pair's_order": {"agree": 10, "disagree": 0}}, "all methods": {"on_each_member's_sign": {"agree": 2, "disagree": 3}, "on_each_pair's_order": {"agree": 8, "disagree": 2}}, "HSE06-D3(BJ) against r²SCAN+rVV10": {"on_each_member's_sign": {"agree": 5, "disagree": 0}, "on_each_pair's_order": {"agree": 10, "disagree": 0}, "mean_difference": 0.0, "mean_absolute_difference_as_percent_of_the_mean_size": 4.5, "mean_absolute_difference_in_changes_between_members_as_percent_of_their_mean_size": 13.4}, "rev-vdW-DF2 against r²SCAN+rVV10": {"on_each_member's_sign": {"agree": 5, "disagree": 0}, "on_each_pair's_order": {"agree": 10, "disagree": 0}, "mean_difference": 0.454, "mean_absolute_difference_as_percent_of_the_mean_size": 12.2, "mean_absolute_difference_in_changes_between_members_as_percent_of_their_mean_size": 12.6}, "RPBE against r²SCAN+rVV10": {"on_each_member's_sign": {"agree": 2, "disagree": 3}, "on_each_pair's_order": {"agree": 8, "disagree": 2}, "mean_difference": 3.4, "mean_absolute_difference_as_percent_of_the_mean_size": 91.4, "mean_absolute_difference_in_changes_between_members_as_percent_of_their_mean_size": 36.4}}}, {"quantity": "the reaction energy, in eV", "methods_and_checks": ["Plane-wave PAW DFT on slabs in VASP 6.6.1, with no zero-point terms. A learned potential proposed the structures, r²SCAN+rVV10 converged them, and any other method is a single point on those. This sort of step missed our check against measurements. Against 2 measured activation energies of water's and methanol's sticking on Si(001), with zero-point terms added, r²SCAN+rVV10 was off by 0.45 eV on average (123% of their mean size), and too low in each. On the same structures the error was 0.27 eV (74%) in HSE06-D3(BJ), 0.33 eV (92%) in rev-vdW-DF2, 0.15 eV (40%) in RPBE. An apparent activation energy of sticking is only a rough measure of the saddle's energy from the gas. No precursor was checked. These checks, and any counts of repeated searches, are from calculations in our DFT code, another code. On our DFT code's structures for 81 cases, VASP's barriers and energies differed from that code's by a mean 0.016 eV in r²SCAN+rVV10 (1.4% of their mean size), by 0.009 eV or less in HSE06-D3(BJ) and RPBE (under 1%), and by 0.031 eV in rev-vdW-DF2 (3%). In the 38 quickest of 64 cases that were repeated whole, r²SCAN+rVV10's values differed by a median 0.013 eV (1%). But three of those searches ended with another path or site, and had values up to fourfold, or 1.5 eV, apart. RPBE has no dispersion term, so can put a state that dispersion binds, as it does a large adsorbed molecule, far too high. The methods' agreement is therefore also counted without it."], "members": [{"member": "bare Si(100), with buckled dimers (p(2×2))", "note": "Its own record lists a doubt. A deeper minimum, in which a bond had already parted, isn't counted.", "r²SCAN+rVV10": -5.59, "HSE06-D3(BJ)": -5.69, "rev-vdW-DF2": -5.29, "RPBE": -2.98}, {"member": "bare amorphous InGaZnO₄", "note": "It lies at whichever site of one amorphous patch its own search chose, so a difference from another member can be that of their sites.", "r²SCAN+rVV10": -4.24, "HSE06-D3(BJ)": -4.09, "rev-vdW-DF2": -3.69, "RPBE": -1.2}, {"member": "bare anatase TiO₂(101)", "note": "Its own record lists a doubt.", "r²SCAN+rVV10": -2.91, "HSE06-D3(BJ)": -2.94, "rev-vdW-DF2": -2.45, "RPBE": 0.49}, {"member": "bare monoclinic ZrO₂(-111)", "r²SCAN+rVV10": -3.48, "HSE06-D3(BJ)": -3.71, "rev-vdW-DF2": -3.04, "RPBE": -0.2}, {"member": "bare β-Si₃N₄(0001)", "note": "Its own record lists a doubt.", "r²SCAN+rVV10": -10.28, "HSE06-D3(BJ)": -10.63, "rev-vdW-DF2": -9.62, "RPBE": -5.85}], "agreement": {"margin": 0.03, "all methods but RPBE": {"on_each_member's_sign": {"agree": 5, "disagree": 0}, "on_each_pair's_order": {"agree": 10, "disagree": 0}}, "all methods": {"on_each_member's_sign": {"agree": 4, "disagree": 1}, "on_each_pair's_order": {"agree": 10, "disagree": 0}}, "HSE06-D3(BJ) against r²SCAN+rVV10": {"on_each_member's_sign": {"agree": 5, "disagree": 0}, "on_each_pair's_order": {"agree": 10, "disagree": 0}, "mean_difference": -0.112, "mean_absolute_difference_as_percent_of_the_mean_size": 3.2, "mean_absolute_difference_in_changes_between_members_as_percent_of_their_mean_size": 7.1}, "rev-vdW-DF2 against r²SCAN+rVV10": {"on_each_member's_sign": {"agree": 5, "disagree": 0}, "on_each_pair's_order": {"agree": 10, "disagree": 0}, "mean_difference": 0.482, "mean_absolute_difference_as_percent_of_the_mean_size": 9.1, "mean_absolute_difference_in_changes_between_members_as_percent_of_their_mean_size": 4.9}, "RPBE against r²SCAN+rVV10": {"on_each_member's_sign": {"agree": 4, "disagree": 1}, "on_each_pair's_order": {"agree": 10, "disagree": 0}, "mean_difference": 3.35, "mean_absolute_difference_as_percent_of_the_mean_size": 63.2, "mean_absolute_difference_in_changes_between_members_as_percent_of_their_mean_size": 23.7}}}]}